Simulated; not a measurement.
{"formula": "Rb2PbP2O7", "space_group": "C2/c", "property": "relaxed structure and formation energy", "method": {"name": "r²SCAN", "program": "dft", "known_error": "On oxides and halides in our tests, it missed measured formation enthalpies by 0.07 eV per atom and volumes by 1% on average. Its competing phases and elements may have used any of our builds. Put on one zero, their energies agreed within 0.13 meV per atom in nine of ten, but about one magnetic run in fifty ended in another state."}, "notes": ["A learned potential took the relaxation's first steps, and DFT finished it. No distortion of lower symmetry was looked for, except any that an order of spins or orbitals brings, so the crystal may be unstable against one.", "The values with spin–orbit coupling rest on a further run, with no atom moved. All the others leave it out. In our tests on four compounds of Pb, formation energies lay 0.12 eV per atom below measured enthalpies on average without the coupling, and 0.03 below with it.", "The hull is built from a list of measured and predicted phases of these elements, in the same method. Most of those were relaxed by a learned potential and then loosely by DFT, which in a few left the potential's cell as it was.", "Without spin–orbit coupling, which lowers free atoms of Tl, Pb, Bi and Po, the cohesive energy is too high.", "A label such as O1 counts that element's sites, in the structure's order.", "The formation energy is relative to bcc Rb, fcc Pb, black P (measured enthalpies usually start from red P or else from white P, which lies higher) and O₂ molecules.", "The gap in r²SCAN is typically 20 to 30% too narrow, by our tests.", "With spin–orbit coupling a gap in r²SCAN is usually too narrow, so it needn't be nearer the real one than the gap without."], "values": {"formation_energy_eV_per_atom": -2.312, "energy_above_hull_meV_per_atom": 8, "cohesive_energy_eV_per_atom": 4.89, "band_gap_eV": 4.9, "gap_is_direct": false, "least_direct_gap_eV": 4.99, "density_g_per_cm3": 4.65, "volume_Å3_per_atom": 16.42, "magnetic_order": "none", "formation_energy_with_spin_orbit_eV_per_atom": -2.281, "band_gap_with_spin_orbit_eV": 4.29, "least_direct_gap_with_spin_orbit_eV": 4.44, "dimensions_of_bonding": 3, "is_polar": false, "nearest_neighbours_Å": {"P–O": 1.51, "Pb–O": 2.53, "Rb–O": 2.85}, "neighbours": {"Rb": "10 O at 2.85 to 3.41 Å [1 more O at 3.53 Å]", "Pb": "6 O (2 at 2.53, 2 at 2.54 and 2 at 2.55 Å) [PbO₆ octahedron, angles 85 to 95°]", "P": "4 O at 1.51 to 1.64 Å", "O1": "2 P at 1.64 Å (128° apart) and 2 Rb at 3.09 Å", "O2, O3 and O4": "1 P at 1.51 to 1.53 Å, 1 Pb at 2.53 to 2.55 Å (P–O–Pb 134 to 159°) and 3 Rb at 2.85 to 3.41 Å"}, "shortest_distances_of_other_pairs_Å": {"Rb–P": 3.38, "Rb–Pb": 3.88, "Rb–Rb": 3.94}, "lowest_mixture_of_other_formulas": [{"formula": "RbPbPO4", "space_group": "Pnma", "share_of_atoms": 0.583, "formation_energy_eV_per_atom": -2.213, "structure_is_by_analogy": true}, {"formula": "RbPO3", "space_group": "P2_1/c", "share_of_atoms": 0.417, "formation_energy_eV_per_atom": -2.446, "structure_is_from": "the Materials Project"}], "energy_above_that_mixture_meV_per_atom": -2}, "structure": {"cell": {"a": 10.297, "b": 5.925, "c": 13.538, "beta": 107.43}, "sites": [["Rb", "8f", 0.1491, 0.2154, 0.6653], ["Pb", "4c", 0.25, 0.25, 0], ["P", "8f", 0.0239, 0.2762, 0.3633], ["O", "4e", 0, 0.1554, 0.25], ["O", "8f", 0.0987, 0.5029, 0.8615], ["O", "8f", 0.1054, 0.1013, 0.438], ["O", "8f", 0.1199, 0.3108, 0.1293]], "relaxed_in": "r²SCAN", "before_relaxation": {"source": "a calculated one from the Open Quantum Materials Database", "space_group": "C2/c", "cell": {"a": 10.237, "b": 5.877, "c": 13.422, "beta": 107.37}, "sites": [["Rb", "8f", 0.149, 0.2154, 0.6671], ["Pb", "4c", 0.25, 0.25, 0], ["P", "8f", 0.025, 0.2773, 0.3637], ["O", "4e", 0, 0.1479, 0.25], ["O", "8f", 0.0998, 0.4996, 0.8585], ["O", "8f", 0.108, 0.104, 0.4412], ["O", "8f", 0.1206, 0.3138, 0.1293]]}}, "notes_on_the_results": {"notes": ["Through its 6 O, Pb shares corners with 6 P. Through its 4 O, P shares corners with 3 Pb and 1 P (P–O–P 128°). That count leaves out Rb.", "The crystal lies 8 meV per atom above another structure of this formula, one built by analogy with a form of Na₂PbP₂O₇, in space group P-1. That structure has a formation energy of −2.320 eV per atom and 16.0 Å³ per atom, and is listed with 24 atoms in its primitive cell. On its own mesh of k-points, that structure's gap is 4.9 eV in r²SCAN.", "The relaxed crystal is itself among the listed phases, one from OQMD.", "No moments survive from a start with parallel spins.", "The band gap is indirect, from the zone-boundary point k = (1, 0, 0) to Γ. The least direct gap lies at the zone-boundary point k = (1, 0, 0). Here k is in the reciprocal axes of the conventional cell."]}, "run_times": {"relaxation_and_ground_state": ["The learned potential PET-MAD, first guess at the structure, which DFT may not use (24 atoms): 13 s on 4 vCPUs (Intel Xeon).", "r²SCAN single point, 2 runs (24 atoms): 11 s (30 k-points, spin-polarised) and 14 s (120 k-points) on 16 vCPUs (Intel Xeon).", "r²SCAN single point (24 atoms, 15 k-points): 9 s on 4 vCPUs (AMD EPYC).", "r²SCAN relaxation (24 atoms, 30 k-points, 6 steps): 8 s on 16 vCPUs (AMD EPYC).", "r²SCAN single point with band energies, 2 runs (24 atoms, 30 k-points): 11 s (bands at 20 k-points) and 23 s (bands at 64 k-points) on 16 vCPUs (Intel Xeon).", "r²SCAN+SOC single point with band energies, 2 runs (24 atoms, 15 k-points): 7 s (bands at 9 k-points) and 20 s (with a search for the band edges over many further k-points) on 16 vCPUs.", "Together these used 27 vCPU-minutes."]}}